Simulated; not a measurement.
{"formula": "AcCuAsH", "space_group": "P3m1", "property": "effective masses", "method": {"name": "r²SCAN without spin–orbit coupling or phonons, as the bare bands' conductivity masses, averaged over each edge's carriers at 300 K", "program": "The DFT code and BoltzTraP2 26.3.1"}, "notes": ["A carrier's mass is the harmonic mean over directions.", "The distance to the next band is the least at one k-point, among the states within 0.1 eV of the edge.", "Spin–orbit coupling on its heavy atoms can change the masses markedly.", "Spin–orbit coupling splits a degenerate valence top, and can make the holes' density-of-states mass lighter."], "caution": "Some of these results are doubtful; see the notes after them.", "structure": {"cell": {"a": 4.286, "c": 4.54}, "sites": [["Ac", "1a", 0, 0, 0], ["Cu", "1b", "1/3", "2/3", 0.4551], ["As", "1c", "2/3", "1/3", 0.5281], ["H", "1b", "1/3", "2/3", 0.0774]], "relaxed_in": "r²SCAN", "starting_structure": "a calculated one from the Alexandria database"}, "values": {"electron_mass_mₑ": 0.22, "electron_masses_by_direction_mₑ": {"in the ab plane": 0.17, "along c": 0.55}, "electron_density_of_states_mass_mₑ": 0.24, "effective_density_of_conduction_states_at_300_K_per_cm3": 3e+18, "conduction_bottom_at": "Γ", "distance_to_the_next_conduction_band_eV": 2.73, "hole_mass_mₑ": 0.27, "hole_masses_by_direction_mₑ": {"in the ab plane": 0.2, "along c": 0.95}, "hole_density_of_states_mass_mₑ": 0.53, "effective_density_of_valence_states_at_300_K_per_cm3": 9.6e+18, "valence_top_at": "A", "distance_to_the_next_valence_band_eV": 0.0}, "ground_state": {"method": "r²SCAN", "program": "dft", "energy_above_hull_meV_per_atom": 0, "magnetic_order": "none"}, "notes_on_the_results": {"notes": ["Two bands meet at the valence top, to within 5 meV.", "The gap of these bands, 0.41 eV, is well under HSE06's with spin–orbit coupling, 0.78, so a light band's mass is probably too light.", "The remaining notes are on the crystal's structure and ground state.", "In r²SCAN, a gap as narrow as this crystal's is often half the real one, or less."], "on_the_method": {"known_error": "These bands' gap is far from HSE06's, which our tests don't cover, and a light band's mass can then be off by a factor of two or more."}}, "run_times": {"this_property": ["r²SCAN single point with band energies, 5 runs (4 atoms, 448 k-points): from 28 s (bands at 102 k-points) to 56 s (bands at 320 k-points) on 4 vCPUs (Intel Xeon), summing to 3.1 min.", "BoltzTraP2, band interpolation and Boltzmann transport (4 atoms, 3 bands, 490 irreducible k-points): 9 s on 4 vCPUs (Intel Xeon).", "Together these used 13 vCPU-minutes."]}}